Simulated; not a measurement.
{"formula": "Co10AlB3", "space_group": "Fm-3m", "property": "electric field gradients and quadrupole couplings", "method": {"name": "r²SCAN", "program": "dft", "known_error": "In our tests on 74 crystals, none a known magnet or with a U, 83 quadrupole couplings lay typically 10% from the measured ones, but small ones can be far off, and in four salts with nearly degenerate d orbitals Fe's Mössbauer splittings were mostly 1.6 to 3 times too large."}, "notes": ["The gradients are for atoms at rest. Vzz is the tensor's principal value of largest size. A coupling is the size of eQVzz/h, for the isotope's tabulated quadrupole moment Q (Stone, IAEA, INDC(NDS)-0833, 2021). A site's number counts its element's sites in the structure's order.", "The gradients are those of the magnetic state, whose order, uneven filling of the orbitals or slight distortion can give a site a gradient or an asymmetry that the structure's symmetry forbids. Where it makes a site's atoms differ, the largest is given. An NQR line leaves out the hyperfine field of that order, which would split it.", "The remaining notes are on the crystal's structure and ground state.", "r²SCAN puts the magnetic metals Cr, Fe and Co too low in energy beside many of their compounds, so one that has been made can seem unstable, most of all where that element is among its competing phases.", "r²SCAN can give a metal moments that are too large, or that the real one lacks, and can choose the wrong order."], "caution": "Some of these results are doubtful; see the notes after them.", "structure": {"cell": {"a": 10.345}, "sites": [["Co", "32f", 0.3818, 0.3818, 0.3818], ["Co", "48h", 0, 0.1681, 0.1681], ["Al", "8c", 0.25, 0.25, 0.25], ["B", "24e", 0.2803, 0, 0]], "relaxed_in": "r²SCAN", "starting_structure": "a calculated one from the Alexandria database"}, "values": {"sites": {"Co1": {"Vzz_1e21_V_per_m2": -1.24, "asymmetry": 0.0, "isotope": "59Co", "quadrupole_coupling_size_MHz": 12.6, "highest_NQR_line_MHz": 2.71}, "Co2": {"Vzz_1e21_V_per_m2": -5.83, "asymmetry": 0.36, "isotope": "59Co", "quadrupole_coupling_size_MHz": 59.2, "highest_NQR_line_MHz": 12.5}, "Al": {"Vzz_1e21_V_per_m2": 0.0}, "B": {"Vzz_1e21_V_per_m2": 0.19, "asymmetry": 0.0, "Vzz_axis": "along ⟨100⟩", "isotope": "11B", "quadrupole_coupling_size_MHz": 0.184, "highest_NQR_line_MHz": 0.092}}}, "ground_state": {"method": "r²SCAN", "program": "dft", "energy_above_hull_meV_per_atom": 65, "magnetic_order": "ferromagnetic"}, "notes_on_the_results": {"notes": ["Among the atoms of B, Vzz lies along 3 different directions.", "By Löwdin's projections, B's p orbital along the axis of Vzz holds 0.98 electrons, and the two across it 1.00 each on average. These counts move charge from anions to cations, so they compare only between sites with like neighbours, and to about 0.03 electron. In our tests an imbalance of under 0.2 electron followed the gradient poorly.", "At Co1 and Co2, a coarser mesh of k-points may change the gradient by up to a quarter, or by 0.04 × 10²¹ V/m² where it is small."]}, "run_times": {"this_property": ["r²SCAN single point with electric field gradients, 2 runs (28 atoms, spin-polarised): 36 s (6×6×6 k-mesh) and 43 s (7×7×7 k-mesh) on 16 vCPUs (AMD EPYC).", "r²SCAN single point (28 atoms, 7×7×7 k-mesh, spin-polarised): 49 s on 16 vCPUs (AMD EPYC).", "Together these used 34 vCPU-minutes."]}}